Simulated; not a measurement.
{"title": "A matched pair for the selective deposition of HfO₂: Hf(NMe₂)₄, with aniline as the inhibitor, on Mo(110) and on HfO₂", "precursor": "Hf(NMe₂)₄ [tetrakis(dimethylamido)hafnium]", "inhibitor": "aniline", "co-reactant": "H₂O [water]", "series": ["Selective deposition: Hf(NMe₂)₄ [tetrakis(dimethylamido)hafnium], after aniline, on two surfaces. The first is each member in turn, and the second is amorphous HfO₂ with 6.7 OH per nm²", "Selective deposition: each precursor, after aniline, on two surfaces. The first is bare Mo(110), and the second is amorphous HfO₂ with 6.7 OH per nm²", "Selective deposition: Hf(NMe₂)₄ [tetrakis(dimethylamido)hafnium], after each inhibitor, on two surfaces. The first is bare Mo(110), and the second is amorphous HfO₂ with 6.7 OH per nm²"], "method": "Plane-wave PAW DFT, on periodic slabs. Learned potentials quenched any glass and proposed the poses and paths, and r²SCAN+rVV10 refined the lowest, so it gives the structures, bond lengths and charges. The other functionals' energies are single points on those structures, with hybrids only where the slab has a gap. A lower pose or path may exist, and only a few sorts of first reaction were searched. On a layer those were up to three sorts at what is left of the surface, and one attack on the inhibitor.", "known_errors": "Such calculations failed our test of whether they predict a measured selectivity. A kinetic rule, which we fixed beforehand, turned their energies into a call of growth on one surface, on the other, or with no selectivity. It was right for 22 of 50 published cases (44%), where always saying “no selectivity” is right for 25. Of the 25 selective cases it got 6 and had 3 backwards, and it called 9 of the other 25 selective. Where all the functionals agreed it was right for 19 of 38. On 24 further cases it got 11, as does that same guess. This tests the slabs, the energies and that rule together, and says nothing of any one energy's accuracy. The simpler comparisons of rates that are given here weren't tested themselves, and neither they nor the methods' agreement should be read as a forecast of whether or where a film grows. Each surface is one small, ideal patch, which is taken to stay as it is. A rate is that of the most reactive site that was found, however scarce, so a face with few such sites can seem as reactive as one with many. Steps, grain boundaries, dirt, later reactions, the precursor's decomposition in the gas and the growth of nuclei are left out, so a ratio of first steps' rates isn't a film's selectivity. This method's transition states missed our check against measurements: r²SCAN+rVV10 put 18 of 19, mostly of small molecules on silicon and metals, lower against the gas than experiments do, and was off by 0.38 eV on average (76% of their mean size, or 3.7 decades in a rate at 250 °C), and rev-vdW-DF2 by 0.30 eV (59%). A second check judged r²SCAN+rVV10's mean errors by pass marks that we fixed beforehand. Its measurements are mostly of small molecules, and its desorptions mostly of weakly bound ones, near 200 K. The 55 free-energy barriers to desorption from metals were 22% off, mostly too high, which passes, but is no better than guessing one value for all (rev-vdW-DF2 was 30% off, mostly too low, and misses). Without Au and Ag r²SCAN+rVV10's error is 32%, which would miss. The 31 on bare oxides and graphite were 18% off, which passes (rev-vdW-DF2 was 29% off, and misses). The 20 prefactors of desorption were 1.5 decades off, mostly too high, which only just passes, but is no better than guessing one value for all. The 16 free-energy barriers to a first reaction on metals were 26% off, mostly too low, which misses (rev-vdW-DF2 was 26% off, mostly too low, and misses). The 14 free-energy barriers to a layer's decomposition on metals were 51% off, mostly too high, which misses, and is no better than guessing one value for all (rev-vdW-DF2 was 50% off, and misses). The worst was four times too high, in a perfect layer that left its fragments no free site, and 3 more layers gave no value. The 10 chances that a precursor reacts at a collision were 4.2 decades off, too high in 8, which misses, and is no better than guessing one value for all (rev-vdW-DF2 was 4.0 decades off, too high in 8, and misses). About half of those references are our estimates from the dose that saturates a face, whereas the calculation is for its best site. The 12 chances that H₂ or CH₄ reacts at a collision with a metal were 1.6 decades off, too high in 12, which passes (rev-vdW-DF2 was 1.0 decades off, too high in 10, and passes). The 43 full layers' densities were 27% off, which misses. On metals the outcome was right for 42 of 43 molecules that react on heating, and 18 of 27 that leave whole, which misses. Another 5 of its slowest cases hadn't ended. No rate was checked for a precursor of Mo, Ru or Hf, on a native oxide, or for any precursor on a layer.", "definitions": "Energies are electronic ones, in eV, with no zero-point term. A binding energy, a top and a reaction energy count from the surface and the molecule apart, and are negative where they lie lower. A reaction's top is its highest saddle, or what stands in for one, and its products may lie higher still. Its barrier is that top above the whole molecule's bound state, as it's given. No barrier was searched between that state and the gas or a path's start, so the desorption barrier is taken as the binding's size. A reaction's values are those of the site where its path was followed, and its product may lie lower at another. A table of the fastest reaction's rates takes each method's own fastest at each temperature. But on a layer each reaction's way in from the gas was followed too, and gives the top where it's the harder step. A layer's loss counts from the intact layer, with any co-reactant apart. It's that of one of the better-held molecules, so a weaker one may go sooner, and the last ones later. A method that has no value for it is given r²SCAN+rVV10's in the fates. Those and the uptakes are a freshly dosed layer's, before any co-reactant. A star marks what is bound to the surface, and ·H a molecule or ligand that has taken up a hydrogen.", "rates": {"about": "Rates are by transition-state theory, from each named method's energies on r²SCAN+rVV10's structures, with a value for each temperature. The spread is the range of the methods' logarithms. rev-vdW-DF2 and optB88-vdW are close kin, so their agreement shows little. Gases are ideal, with their translation, rigid rotation, symmetry number and spin. Calculated vibrations are r²SCAN+rVV10's harmonic ones, of the whole molecule and of the surface's light atoms that it engages. A small imaginary one counts as real, and any under 50 cm⁻¹ is raised to that. Estimated vibrations come from a rule of ours, which turns a gas's rigid motions into soft vibrations and is fitted to calculated ones, so their prefactors are only typical ones. On 919 calculated states, most of them outside that fit, it misses the free energy's thermal part by 12% on average (about 13-fold in a rate at 280 °C), and by far more with bulky ligands, so it's shifted to match a like calculated state where there is one. For a bulky precursor that is bonded or reacting on an insulator's layer, that shift instead comes from fits of ours to how tightly its structure is held, made on about 4,000 calculated states. With each face left out in turn, they miss those states' thermal part by 5% on average (about threefold in a rate at 250 °C). They're less sure in the most crowded states, and at a top that is no saddle. On a conductor's layer the same fits are used, and are less sure, since they were made on insulators. They're corrected there by half of their mean miss on the clean face, for that precursor or else for others. Every site is taken to cover 0.2 nm², to match the calculated one, to ignore its neighbours and to trap each molecule that strikes it while it's empty. Desorption follows from that by detailed balance. “At once” marks a constant over kT/h, about 10¹³ s⁻¹, where this theory fails and no spread is given. A reaction's rate is how fast an unreacted site is converted for good, if that were its only reaction. A product can fall back until its by-product leaves, or until a further step uses it up, which is assumed to take a second. Only the time that a site spends unreacted is counted, so a rate can exceed that step's. A layer's group that leaves as a molecule counts as lost only once it's in the gas. An H atom that splits off an arriving molecule on a metal is assumed not to return. The rate includes the wait for a molecule, so it can't exceed the collisions, and methods that all reach that limit may still differ on the barrier. Tunnelling, other conformers and a weakly bound molecule's free gliding are left out, so the spread isn't the whole error. These are single steps on an ideal face, and not rates of growth.", "celsius": [150, 250, 350], "pressures_Pa": {"precursor": 10, "inhibitor": 100, "co-reactant": 100}}, "surfaces": {"Mo(110)": {"is": "bare Mo(110)", "work_function_eV": {"r²SCAN+rVV10": 4.74}}, "HfO₂": {"is": "amorphous HfO₂ with 6.7 OH per nm²", "note": "This is one patch of 1.2 nm² of one glass, whose sites differ from each other and from other patches'.", "slab's_band_edges_from_the_vacuum_eV": {"r²SCAN+rVV10": {"highest_filled": -5.69, "lowest_empty": -1.4}, "HSE06-D3(BJ)": {"highest_filled": -6.39, "lowest_empty": -1.07}}}}, "precursor_on_the_clean_surfaces": {"Mo(110)": {"cell": "1.12 nm², 64 atoms before the gas, 3×3 k-points and 510 eV", "whole_molecule": {"held_by": "3 bonds between its Hf and the face's Mo and 3 bonds between its N and the face's Mo", "shortest_distances_Å": {"its Hf to the face's Mo": 2.95, "its N to the face's Mo": 2.3}, "its_most_stretched_bond": "Hf–N, by 7%", "bader_charge_of_the_bound_molecule_e": -0.42, "binding_energy_eV": {"r²SCAN+rVV10": -3.72, "rev-vdW-DF2": -3.24, "optB88-vdW": -3.25, "spread": "0.48 eV (13%)"}, "vibrations": "calculated", "desorption": {"log10_rate_constant_per_second": {"r²SCAN+rVV10": [-20.9, -12.5, -6.8], "rev-vdW-DF2": [-15.3, -7.9, -3.0], "optB88-vdW": [-15.4, -8.0, -3.0], "spread": [5.6, 4.6, 3.8]}}}, "fastest_reaction_by_r²SCAN+rVV10_at_250_C": {"equation": "Hf(NMe₂)₄ → C₈H₂₃HfN₄* + H*, by C–H scission", "sort": "scission of one of its C–H bonds", "lengths_at_its_top_Å": {"C–H, parting": 1.51}, "bader_charge_of_the_gas's_atoms_at_its_end_e": -1.26, "reaction_energy_eV": {"r²SCAN+rVV10": -4.46, "rev-vdW-DF2": -3.91, "optB88-vdW": -3.82, "spread": "0.64 eV (14%)"}, "vibrations": "calculated"}, "other_reactions": [{"equation": "Hf(NMe₂)₄ → Hf(NMe₂)₃* + NMe₂*", "doubts": ["Some of these results are doubtful; see the notes after them."], "r²SCAN+rVV10": {"reaction_energy_eV": -3.84}, "notes_on_the_results": {"doubts": ["At 250 °C its product mostly falls back.", "One of its bonds parts where no saddle was located, so its saddle is that of another stage."]}}]}, "HfO₂": {"cell": "1.19 nm², 105 atoms before the gas, 1×1 k-points and 540 eV", "doubts": ["Some of these results are doubtful; see the notes after them."], "whole_molecule": {"held_by": "1 bond between its Hf and the face's O, 1 bond between its N and the face's Hf and 1 hydrogen bond between its N and the face's H", "shortest_distances_Å": {"its Hf to the face's O": 2.13, "its N to the face's Hf": 2.33, "its N to the face's H": 1.88}, "its_most_stretched_bond": "Hf–N, by 11%", "bader_charge_of_the_bound_molecule_e": 0.07, "binding_energy_eV": {"r²SCAN+rVV10": -2.19, "rev-vdW-DF2": -1.83, "optB88-vdW": -2.14, "HSE06-D3(BJ)": -2.18, "ωB97M-V": -2.24, "spread": "0.41 eV (19%)"}, "vibrations": "calculated", "desorption": {"log10_rate_constant_per_second": {"r²SCAN+rVV10": [-2.5, 2.2, 5.5], "rev-vdW-DF2": [5.7, 8.3], "optB88-vdW": [-1.9, 2.7, 5.9], "HSE06-D3(BJ)": [-2.4, 2.3, 5.5], "ωB97M-V": [-3.2, 5.0]}}}, "fastest_reaction_by_r²SCAN+rVV10_at_250_C": {"equation": "O–H* + Hf(NMe₂)₄ → O–Hf(NMe₂)₃* + HNMe₂", "doubts": ["Some of these results are doubtful; see the notes after them."], "sort": "exchange of its NMe₂ with the face's O–H", "lengths_at_its_top_Å": {"O–H, parting": 1.1, "Hf–O, forming": 2.56}, "desorption_barrier_of_the_by_product_eV": {"r²SCAN+rVV10": 1.08, "rev-vdW-DF2": 0.94, "optB88-vdW": 1.08, "HSE06-D3(BJ)": 0.92, "ωB97M-V": 1.17, "spread": "0.25 eV (23%)"}, "vibrations": "calculated and estimated", "notes_on_the_results": {"doubts": ["Another proposed path, which might be lower, came to nothing in DFT."]}}, "other_reactions": [{"equation": "Hf(NMe₂)₄ → HfC₈H₂₄N₄(H)*, with what it took from the face in brackets", "no_result": "DFT followed it, but its top, its product or its rate was unsound, so its values are left out. As calculated it wasn't clearly faster than those that are given, though it might be."}, {"equation": "Hf(NMe₂)₄ → Hf(NMe₂)₃* + NMe₂*", "no_result": "DFT followed it, but its top, its product or its rate was unsound, so its values are left out. As calculated it wasn't clearly faster than those that are given, though it might be."}], "notes_on_the_results": {"doubts": ["The face has rearranged under the bound molecule, in that 1 of its Hf–O bonds parted. The binding includes that, and no barrier to it was searched for."]}}}, "inhibitor_on_the_clean_surfaces": {"Mo(110)": {"cell": "1.12 nm², 64 atoms before the gas, 3×3 k-points and 510 eV", "whole_molecule": {"held_by": "10 bonds between its C and the face's Mo and 1 bond between its N and the face's Mo", "shortest_distances_Å": {"its C to the face's Mo": 2.2, "its N to the face's Mo": 2.3}, "its_most_stretched_bond": "C–C, by 5%", "bader_charge_of_the_bound_molecule_e": -0.97, "binding_energy_eV": {"r²SCAN+rVV10": -3.47, "rev-vdW-DF2": -3.16, "optB88-vdW": -2.94, "spread": "0.53 eV (15%)"}, "vibrations": "calculated", "desorption": {"log10_prefactor_per_second_at_250_C": 19.2, "log10_rate_constant_per_second": {"r²SCAN+rVV10": [-22.3, -14.3, -9.0], "rev-vdW-DF2": [-18.6, -11.3, -6.4], "optB88-vdW": [-16.0, -9.2, -4.7], "spread": [6.3, 5.1]}}}, "fastest_reaction_by_r²SCAN+rVV10_at_250_C": {"equation": "aniline → NHPh* + H*, by N–H scission", "doubts": ["Some of these results are doubtful; see the notes after them."], "sort": "scission of its N–H bond", "lengths_at_its_top_Å": {"N–H, parting": 1.4}, "bader_charge_of_the_gas's_atoms_at_its_end_e": -1.69, "reaction_energy_eV": {"r²SCAN+rVV10": -3.72, "rev-vdW-DF2": -3.34, "optB88-vdW": -3.16, "spread": "0.56 eV (15%)"}, "vibrations": "calculated", "log10_prefactor_per_second_at_250_C": 13.4, "notes_on_the_results": {"doubts": ["By r²SCAN+rVV10 at 250 °C its H could return within a second, so its rate holds only if that H is carried off.", "Its reaction energy is that of a lower form of the product, to which no way was calculated."]}}, "other_reactions": [{"equation": "aniline → C₆H₆N* + H*, by C–H scission", "r²SCAN+rVV10": {"reaction_energy_eV": -3.48}}]}, "HfO₂": {"cell": "1.19 nm², 105 atoms before the gas, 1×1 k-points and 540 eV", "whole_molecule": {"held_by": "1 bond between its N and the face's Hf and 1 hydrogen bond between its H and the face's O", "shortest_distances_Å": {"its N to the face's Hf": 2.45, "its H to the face's O": 1.93}, "bader_charge_of_the_bound_molecule_e": 0.05, "binding_energy_eV": {"r²SCAN+rVV10": -1.4, "rev-vdW-DF2": -1.18, "optB88-vdW": -1.42, "HSE06-D3(BJ)": -1.54}, "vibrations": "calculated", "desorption": {"log10_prefactor_per_second_at_250_C": 18.3, "log10_rate_constant_per_second": {"r²SCAN+rVV10": [3.1, 6.0, 8.0], "rev-vdW-DF2": [5.7, 8.1, 9.7], "optB88-vdW": [2.8, 5.8, 7.8], "HSE06-D3(BJ)": [1.4, 4.7, 6.9], "ωB97M-V": [1.9, 5.1, 7.2], "spread": [3.4, 2.8]}}}, "fastest_reaction_by_r²SCAN+rVV10_at_250_C": {"equation": "OH* + aniline → NHPh* + H₂O", "sort": "condensation of its N–H with the face's O–H group", "lengths_at_its_top_Å": {"N–H, parting": 1.44, "H–O, forming": 1.11, "Hf–N, forming": 2.28}, "reaction_energy_with_the_by_product_in_the_gas_eV": {"r²SCAN+rVV10": 0.28, "rev-vdW-DF2": 0.39, "optB88-vdW": 0.29, "HSE06-D3(BJ)": 0.1, "ωB97M-V": 0.25, "spread": "0.29 eV (104%)"}, "desorption_barrier_of_the_by_product_eV": {"r²SCAN+rVV10": 0.63, "rev-vdW-DF2": 0.58, "optB88-vdW": 0.65, "HSE06-D3(BJ)": 0.58, "ωB97M-V": 0.6, "spread": "0.07 eV (11%)"}, "vibrations": "calculated", "log10_prefactor_per_second_at_250_C": 13.2}, "other_reactions": [{"equation": "aniline → aniline*, which only swaps a proton with the face", "doubts": ["Some of these results are doubtful; see the notes after them."], "r²SCAN+rVV10": {"reaction_energy_eV": -1.37}, "notes_on_the_results": {"doubts": ["At 250 °C its product mostly falls back.", "Its saddle is very loose, or another motion's.", "Bonds other than its own changed too, and the energies include that.", "Its product is the whole molecule again, so its energy is no scission's, and its rate is only that of the swap."]}}]}}, "inhibitor_layers": {"Mo(110)": {"form": "a layer of C₆H₆N from aniline, held by N–Mo and C–Mo bonds (aniline → C₆H₆N* + ½ H₂)", "molecules_in_the_cell": 4, "molecules_per_nm2": 2.6, "height_Å": 2.8, "bonds_to_the_face": {"N–Mo": {"for_each_molecule": 2.2, "mean_Å": 2.29}, "C–Mo": {"for_each_molecule": 9.5, "mean_Å": 2.43}}, "share_of_the_face_hidden_from_above": 0.93, "widest_opening_from_above_Å": 1.1, "widest_opening_with_one_missing_Å": 4.7, "energy_of_adding_the_first_eV": {"r²SCAN+rVV10": -3.3, "rev-vdW-DF2": -3.06, "optB88-vdW": -2.84, "spread": "0.46 eV (14%)"}, "loss_by_H₂O": {"equation": "C₆H₆N* + H₂O → aniline + OH*", "doubts": ["Some of these results are doubtful; see the notes after them."], "note": "In r²SCAN+rVV10 its top is crossed far faster than this, and the rate is set by the escape of what leaves.", "reaction_energy_with_the_by_product_adsorbed_eV": {"r²SCAN+rVV10": 0.42, "rev-vdW-DF2": 0.57, "optB88-vdW": 0.59, "spread": "0.17 eV (40%)"}, "reaction_energy_with_the_by_product_in_the_gas_eV": {"r²SCAN+rVV10": 2.07, "rev-vdW-DF2": 1.86, "optB88-vdW": 1.59, "spread": "0.48 eV (23%)"}, "the_same_with_the_product_settled_to_a_lower_form_which_the_rates_do_not_use_eV": {"r²SCAN+rVV10": 1.45, "rev-vdW-DF2": 1.27, "optB88-vdW": 1.01, "spread": "0.44 eV (30%)"}, "vibrations": "calculated", "notes_on_the_results": {"doubts": ["The layer is crowded, in that its weakest molecule gains 0.5 eV less than a lone one in r²SCAN+rVV10. Any one molecule's loss can relieve that, so a fast loss may only thin the layer."]}}}, "HfO₂": {"form": "a layer of C₆H₆N from aniline, held by N–Hf bonds, in place of some of the face's OH (aniline + OH* → C₆H₆N* + H₂O)", "molecules_in_the_cell": 5, "molecules_per_nm2": 4.2, "height_Å": 4.2, "bonds_to_the_face": {"N–Hf": {"for_each_molecule": 1.6, "mean_Å": 2.26}}, "share_of_the_face_hidden_from_above": 0.95, "widest_opening_from_above_Å": 1.2, "widest_opening_with_one_missing_Å": 2.3, "face's_protons_left_in_the_cell": {"O–H": 3}, "energy_of_adding_the_first_eV": {"r²SCAN+rVV10": 0.23, "rev-vdW-DF2": 0.34, "optB88-vdW": 0.24, "HSE06-D3(BJ)": 0.04, "ωB97M-V": 0.19, "spread": "0.30 eV (130%)"}, "loss_by_heat": {"equation": "C₆H₆N* + H* → aniline", "doubts": ["Some of these results are doubtful; see the notes after them."], "reaction_energy_with_the_by_product_in_the_gas_eV": {"r²SCAN+rVV10": 1.11, "rev-vdW-DF2": 0.84, "optB88-vdW": 1.06, "HSE06-D3(BJ)": 1.26, "ωB97M-V": 1.13, "spread": "0.42 eV (38%)"}, "vibrations": "calculated and estimated", "log10_rate_per_molecule_per_second": {"r²SCAN+rVV10": [4.8, 6.9], "rev-vdW-DF2": [6.7, 8.0], "optB88-vdW": [0.9, 4.2, 6.4], "HSE06-D3(BJ)": [0.2, 3.6, 5.9], "ωB97M-V": [0.3, 3.7, 6.0]}, "notes_on_the_results": {"doubts": ["A stretch of its way has no located saddle, and a higher one may lie there.", "Its top has no imaginary vibration among the atoms that were moved, so it's very flat, or needs more of the face to move.", "The layer is crowded, in that its weakest molecule gains 0.5 eV less than a lone one in r²SCAN+rVV10. Any one molecule's loss can relieve that, so a fast loss may only thin the layer."]}}, "loss_by_H₂O": {"equation": "C₆H₆N* + H₂O → aniline + OH*", "doubts": ["Some of these results are doubtful; see the notes after them."], "reaction_energy_with_the_by_product_in_the_gas_eV": {"r²SCAN+rVV10": -0.2, "rev-vdW-DF2": -0.23, "optB88-vdW": -0.03, "HSE06-D3(BJ)": 0.04, "ωB97M-V": -0.04, "spread": "0.27 eV (135%)"}, "vibrations": "calculated", "notes_on_the_results": {"doubts": ["A stretch of its way has no located saddle, and a higher one may lie there.", "One of its bonds parts where no saddle was located, so its saddle is that of another stage.", "The layer is crowded, in that its weakest molecule gains 0.5 eV less than a lone one in r²SCAN+rVV10. Any one molecule's loss can relieve that, so a fast loss may only thin the layer."]}}, "notes_on_the_results": {"doubts": ["At 200 °C, with the inhibitor at 100 Pa and what it gives off at 0.1 Pa, this layer's free energy is about 1.2 eV a cell above that of the clean face, by r²SCAN+rVV10 and a lone molecule's thermal terms. So it would fill only with more of the inhibitor, or less of that gas."]}}}, "precursor_on_a_full_layer": {"Mo(110)": {"whole_molecule": {"held_by": "no bond or hydrogen bond, going by distances", "shortest_distances_Å": {"its H to an inhibitor's H": 2.06}, "height_of_its_Hf_above_the_undisturbed_layer's_highest_heavy_atom_Å": 4.0, "bader_charge_of_the_bound_molecule_e": 0.0, "binding_energy_eV": {"r²SCAN+rVV10": -0.89, "rev-vdW-DF2": -0.76, "optB88-vdW": -1.03, "spread": "0.27 eV (30%)"}, "vibrations": "estimated", "desorption": {"log10_prefactor_per_second_at_250_C": 19.1, "log10_rate_constant_per_second": {"r²SCAN+rVV10": [9.8, 11.6, 12.8], "rev-vdW-DF2": [11.4, 12.9, "at once"], "optB88-vdW": [8.1, 10.2, 11.6], "spread": [3.3, 2.7, null]}}}, "fastest_reaction_by_r²SCAN+rVV10_at_250_C": {"equation": "[C₆H₅N]H* + Hf(NMe₂)₄ → [C₆H₅N]Hf(NMe₂)₃* + HNMe₂, where the inhibitor's group is in square brackets", "sort": "an attack at the inhibitor's own N–H", "lengths_at_its_top_Å": {"N–H, parting": 1.29, "H–N, forming": 1.41, "Hf–N, forming": 2.32}, "reaction_energy_with_the_by_product_in_the_gas_eV": {"r²SCAN+rVV10": -0.39, "rev-vdW-DF2": -0.17, "optB88-vdW": -0.36, "spread": "0.22 eV (56%)"}, "desorption_barrier_of_the_by_product_eV": {"r²SCAN+rVV10": 0.3, "rev-vdW-DF2": 0.18, "optB88-vdW": 0.3, "spread": "0.12 eV (40%)"}, "vibrations": "estimated", "log10_prefactor_per_second_at_250_C": 8.7}, "other_reactions": [{"equation": "Hf(NMe₂)₄ → C₈H₂₃HfN₄* + H*, by C–H scission", "doubts": ["Some of these results are doubtful; see the notes after them."], "r²SCAN+rVV10": {"reaction_energy_eV": 0.12}, "notes_on_the_results": {"doubts": ["Its product has a HfC₈H₂₃N₄ with no bond to the face or the layer. Whether that would stay wasn't calculated."]}}]}}, "precursor_on_a_layer_with_one_molecule_missing": {"Mo(110)": {"not_searched": ["No further reaction was searched, since in the learned potential the precursor reacts freely with the face itself."], "whole_molecule": {"held_by": "hydrogen bonding of its N to an inhibitor's H", "shortest_distances_Å": {"its N to an inhibitor's H": 2.14}, "height_of_its_Hf_above_the_undisturbed_layer's_highest_heavy_atom_Å": 2.4, "bader_charge_of_the_bound_molecule_e": -0.05, "binding_energy_eV": {"r²SCAN+rVV10": -1.11, "rev-vdW-DF2": -0.87, "optB88-vdW": -1.15, "spread": "0.28 eV (25%)"}, "vibrations": "estimated", "desorption": {"log10_prefactor_per_second_at_250_C": 19.1, "log10_rate_constant_per_second": {"r²SCAN+rVV10": [7.2, 9.5, 11.0], "rev-vdW-DF2": [10.1, 11.8, 13.0], "optB88-vdW": [6.7, 9.1, 10.7], "spread": [3.4, 2.7, 2.3]}}}, "fastest_reaction_by_r²SCAN+rVV10_at_250_C": {"equation": "Hf(NMe₂)₄ → C₈H₂₃HfN₄* + H*, by C–H scission", "doubts": ["Some of these results are doubtful; see the notes after them."], "sort": "scission of one of its C–H bonds", "lengths_at_its_top_Å": {"C–H, parting": 1.51}, "reaction_energy_eV": {"r²SCAN+rVV10": -1.8, "rev-vdW-DF2": -1.51, "optB88-vdW": -1.68, "spread": "0.29 eV (16%)"}, "vibrations": "estimated", "log10_prefactor_per_second_at_250_C": 12.2, "notes_on_the_results": {"doubts": ["By r²SCAN+rVV10 at 250 °C its H could return within a second, so its rate holds only if that H is carried off."]}}}}, "comparison": {"about": "These are calculated steps on ideal slabs, and no forecast of whether or where a film grows, even where the methods agree. A rule that we built on such steps called 22 of 50 published cases of selective deposition rightly (44%), where always saying “no selectivity” gets 25. What follows comes from the same states as the rates above. The precursor's uptake is how often an empty site gains it for at least a second. Where the bound molecule stays that long, every collision is assumed to count, less any that a calculated saddle before that state turns back. Otherwise it's the collisions times the chance of its likeliest reaction that leaves its central atom there. It has a range where a product can fall back or carry that atom off, or where the whole molecule, if it ignored its neighbours, would fill most sites but leaves within a second, as the further step that uses that state up takes a second or no time. Where r²SCAN+rVV10 has a by-product leave within that second, its calculated exit is the further step, and gives no range. By our own criterion the inhibitor stays where a lone molecule takes the layer's form within 100 s at 100 Pa, and then can't return to the gas within a second. A form that loses an H to a metal, or an acidic one to a bare metallic nitride's N or a metal's adsorbed O (whose hop to the metal is assumed), stays instead unless it's over 0.2 eV uphill in free energy, with that H adsorbed or gone as H₂ at 0.1 Pa, and always where we lack the H's energy. The layer is then taken to be complete, unless heat removes one of its molecules, or takes one over the top of a scission on a metal (other than a β hydrogen's), within a second, which may only thin it, and the precursor then has no rate. Nor has it where a form that wouldn't last crosses such a top, or loses one of two fragments other than H, sooner than it returns to the gas. Otherwise, where no form stays the surface is taken to be clean, though a few molecules may still break there, and where only another form does, whose layer wasn't calculated, the precursor has no rate. A layer is full by our own cut-off on what a further molecule gains, and a missing molecule's site is as it was before the inhibitor came. Further bonds, cross-links and reactions of a molecule's leftover ligands are left out, and only a few sorts of loss were searched. A form that has given off a by-product is assumed not to return, though on a hydroxylated oxide it might, by taking a neighbouring OH's proton.", "the_inhibitor's_fate": {"Mo(110)": {"note": "These leave out its decomposition, which has no calculated rate.", "r²SCAN+rVV10": ["stays unless it decomposes", "stays unless it decomposes", "stays unless it decomposes"], "rev-vdW-DF2": ["stays unless it decomposes", "stays unless it decomposes", "stays unless it decomposes"], "optB88-vdW": ["stays unless it decomposes", "stays unless it decomposes", "stays unless it decomposes"]}, "HfO₂": {"r²SCAN+rVV10": ["thins or decomposes", "thins or decomposes", "thins or decomposes"], "rev-vdW-DF2": ["thins or decomposes", "thins or decomposes", "thins or decomposes"], "optB88-vdW": ["thins or decomposes", "thins or decomposes", "thins or decomposes"], "HSE06-D3(BJ)": ["thins or decomposes", "thins or decomposes", "thins or decomposes"], "ωB97M-V": ["reacts too slowly to stay", "thins or decomposes", "thins or decomposes"]}}, "log10_of_the_precursor's_uptake_on_Mo(110)_over_that_on_HfO₂": {"without the inhibitor": {"r²SCAN+rVV10": [0.0, 0.0, 0.0], "rev-vdW-DF2": [0.0, 0.0, 0.2], "optB88-vdW": [0.0, 0.0, 0.0], "spread": [0.0, 0.0, 0.2]}}, "at_250_C": {"the inhibitor": "By r²SCAN+rVV10, on Mo(110) the inhibitor stays unless it decomposes, and on HfO₂ it thins or decomposes. On Mo(110) no rate is given for the layer's loss by heat. On HfO₂ heat removes a better-held molecule of the layer in very roughly 10^-5 s (C₆H₆N* + H* → aniline, +1.1 eV). What that leaves can differ from the calculated gap. On HfO₂ H₂O removes a better-held molecule of the layer in very roughly 10^-4 s (C₆H₆N* + H₂O → aniline + OH*, -0.2 eV). What that leaves can differ from the calculated gap.", "without the inhibitor": "By r²SCAN+rVV10, on Mo(110) the precursor binds by 3.7 eV and stays, and is assumed to be taken up at every collision, which is an upper limit, as any barrier on its way in is left out. On HfO₂ the precursor is taken up by reacting (O–H* + Hf(NMe₂)₄ → O–Hf(NMe₂)₃* + HNMe₂), at about 10^4 s⁻¹. Its calculated uptake is within tenfold on the two by all 3 methods. It's over 1 s⁻¹ on both by all 3 methods."}}, "run_times": {"about": "Measured hours of all the calculations that this pair draws on, most of which other records share. A card is a GPU.", "programs": ["dft", "dft", "PET-MAD-S 1.6.0", "simple-dftd3 1.7"], "r²SCAN+rVV10": {"core_hours": 1426.84}, "rev-vdW-DF2": {"core_hours": 133.46}, "optB88-vdW": {"core_hours": 129.88}, "HSE06-D3(BJ)": {"core_hours": 34.07, "card_hours": 0.3}, "ωB97M-V": {"core_hours": 98.83, "card_hours": 0.68}, "searches, and other runs": {"core_hours": 669.55, "card_hours": 0.39}}}